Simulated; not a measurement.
{"material": "amorphous C₈₁H₁₉ at 2.910 g/cm³", "family": "covalent amorphous films", "design": {"base": "C", "second": "H", "second_percent": 19, "third": null, "third_percent": 0, "fourth": null, "fourth_percent": 0, "packing": 95}, "nominal_atomic_percent": {"C": 81.0, "H": 19.0}, "method": "One cell of this glass, which learned potentials quenched from the melt and DFT then relaxed. One cell's values scatter about the glass's. Springs hindered gas molecules from forming while it was hot, and where there is Si they also hinder any O from bonding to C or H. The density is an input. So fast a quench leaves far more dangling bonds than a real film has, and the composition may really crystallise or unmix. VASP then calculated the cells in r²SCAN+rVV10 at one k-point, without spin. A cell counts as relaxed if no force is over 0.15 eV/Å. A learned potential proposes how the ions follow a strain or a field, and directions in which it slides are pinned. That can leave one cell's modulus a fifth too high. The moduli are Voigt's averages, an upper bound. Neighbours are counted within 0.4 Å of the sum of their covalent radii but not across four-membered rings, and their means are over the atoms other than hydrogen. The mean bond length averages each kind of bond's median, and leaves out bonds to hydrogen. The formation energy is from the elements' crystals and molecules, whose runs had their own cutoff and k-meshes, with no correction. The electrons' responses are plain r²SCAN's. The spectrum is of independent electrons on a finer mesh, with the empty bands raised by HSE06's shift. The index is at 633 nm, from ε∞ in a finite field, with that spectrum's dispersion. A defect's absorption can pull a cell's index below √ε∞.", "check_against_measurements": {"summary": "Against measurements on deposited films, at their measured densities, this method's mean error, and its root-mean-square error in a change, were: Young's modulus 15% high and 31% (9 cases, and 4 with no value); index 31% high and 76% (10 cases, and 7 with no value); dielectric constant κ 4% low and 23% (13 cases, and 1 with no value). Over amorphous materials of all sorts, they were 1% high and 2% for 50 bond lengths, and 1% high and 13% for 53 coordination numbers. The index did no better than predicting no change. No formation energy or thermal conductivity was compared.", "properties": {"Young's modulus": {"bar": "missed, with an error in a change of 31%, against a bar of 22% and 143% for predicting no change", "least_change_taken_as_resolved": "37%"}, "dielectric constant κ": {"bar": "missed, with an error in a change of 23%, against a bar of 15% and 40% for predicting no change", "least_change_taken_as_resolved": "27%"}, "mean bond length": {"bar": "missed, with an error in a change of 2.7% among films, against a bar of 2% and 22% for predicting no change", "least_change_taken_as_resolved": "4%"}, "mean coordination number": {"bar": "missed, with an error in a change of 13% (15% among films), against a bar of 10% and 69% for predicting no change", "least_change_taken_as_resolved": "17%"}}, "failed": {"refractive index": "an error in a change of 76%, against a bar of 3.5% and 18% for predicting no change"}}, "atoms_in_the_cell": {"C": 94, "H": 22}, "density_g_per_cm3": 2.91, "youngs_modulus_gpa": 588.63, "mean_coordination": 3.723, "mean_bond_length_angstrom": 1.505, "formation_energy_ev_per_atom": 0.47, "pressure_gpa": 21.803, "bulk_modulus_gpa": 339.742, "shear_modulus_gpa": 242.987, "failures": [], "structure_from_the_learned_potential": {"cubic_cell_side_angstrom": 8.693, "positions_angstrom": {"C": [[7.94, 4.154, 2.729], [7.895, 6.471, 0.817], [3.073, 5.523, 6.66], [3.215, 2.794, 6.053], [7.048, 4.143, 3.916], [5.186, 7.545, 0.18], [6.919, 6.461, 1.99], [2.847, 7.587, 8.369], [1.856, 5.963, 1.689], [8.474, 7.903, 5.074], [4.231, 7.9, 5.061], [8.342, 1.323, 6.411], [8.518, 5.24, 0.453], [1.355, 3.011, 3.919], [5.766, 2.32, 3.05], [2.799, 7.624, 4.703], [2.65, 1.14, 0.413], [5.701, 3.843, 3.392], [4.651, 6.501, 2.879], [3.659, 1.236, 6.309], [1.492, 6.071, 3.093], [7.094, 3.734, 1.568], [5.851, 2.908, 7.593], [2.01, 0.127, 8.408], [4.087, 1.442, 0.037], [5.004, 8.266, 1.468], [4.55, 2.9, 8.517], [5.659, 5.462, 7.816], [5.206, 6.122, 0.381], [6.456, 1.439, 0.901], [5.337, 7.339, 4.033], [5.261, 5.232, 5.393], [7.878, 1.341, 3.935], [5.578, 5.769, 1.764], [6.102, 7.276, 6.213], [0.665, 8.587, 8.501], [3.887, 7.59, 2.167], [5.986, 2.582, 5.9], [3.067, 2.133, 2.528], [1.718, 2.869, 6.367], [7.255, 3.294, 5.29], [6.347, 1.219, 3.922], [2.776, 5.148, 8.012], [6.39, 4.19, 7.962], [6.955, 2.326, 1.937], [8.657, 0.407, 0.873], [0.633, 1.204, 1.771], [0.008, 7.712, 7.532], [2.238, 6.504, 7.625], [2.713, 7.178, 1.266], [7.474, 7.126, 8.186], [6.562, 0.037, 6.237], [7.968, 8.523, 3.885], [4.969, 1.067, 1.188], [4.541, 2.122, 2.152], [6.412, 8.411, 3.491], [0.253, 6.077, 3.636], [6.065, 0.525, 7.542], [7.985, 1.967, 7.583], [0.208, 6.658, 4.944], [6.636, 1.751, 8.111], [2.738, 2.845, 3.639], [1.147, 3.382, 7.555], [6.531, 8.178, 8.516], [8.288, 2.154, 5.182], [0.939, 2.698, 5.168], [1.126, 5.084, 0.794], [8.346, 1.941, 2.62], [1.885, 4.162, 8.581], [2.174, 5.402, 5.455], [0.793, 5.81, 5.96], [4.643, 3.426, 1.267], [4.511, 5.773, 6.562], [6.05, 6.471, 4.96], [4.418, 0.703, 5.162], [3.581, 3.31, 4.684], [0.41, 3.243, 2.807], [7.663, 4.093, 0.097], [2.067, 1.553, 1.608], [4.538, 4.445, 4.309], [5.883, 1.124, 5.331], [8.153, 8.587, 6.31], [3.768, 5.488, 3.507], [2.589, 6.196, 4.192], [7.158, 0.149, 1.012], [6.775, 6.342, 7.184], [7.735, 5.545, 3.083], [6.454, 8.014, 2.083], [4.208, 7.917, 7.773], [8.531, 3.136, 7.982], [5.712, 4.286, 1.915], [4.633, 7.255, 6.455], [0.933, 6.614, 7.158], [4.465, 0.682, 7.538]], "H": [[7.438, 5.689, 6.646], [3.641, 5.38, 8.671], [4.054, 1.117, 4.233], [3.728, 3.983, 1.411], [3.498, 8.295, 2.876], [5.12, 2.992, 5.45], [2.219, 7.737, 5.616], [7.636, 3.945, 6.065], [3.309, 4.95, 2.682], [3.823, 3.514, 8.064], [2.694, 0.737, 6.377], [3.75, 3.436, 6.704], [0.032, 7.056, 1.206], [2.373, 8.385, 4.046], [2.138, 4.401, 5.084], [0.202, 4.906, 6.071], [8.567, 8.178, 3.05], [2.433, 3.461, 0.501], [1.995, 7.932, 1.576], [1.006, 3.434, 1.926], [5.993, 4.597, 5.835], [7.026, 6.232, 4.664]]}}, "structure_relaxed_by_dft": {"cubic_cell_side_angstrom": 8.693, "positions_angstrom": {"C": [[7.949, 4.166, 2.725], [7.883, 6.469, 0.838], [3.062, 5.532, 6.649], [3.214, 2.791, 6.069], [7.06, 4.164, 3.918], [5.196, 7.56, 0.182], [6.899, 6.462, 1.993], [2.849, 7.589, 8.352], [1.887, 5.943, 1.681], [8.476, 7.911, 5.081], [4.236, 7.899, 5.065], [8.389, 1.328, 6.417], [8.517, 5.239, 0.475], [1.372, 3.011, 3.915], [5.776, 2.325, 3.049], [2.803, 7.636, 4.704], [2.653, 1.145, 0.411], [5.705, 3.841, 3.39], [4.642, 6.507, 2.877], [3.658, 1.233, 6.311], [1.495, 6.093, 3.079], [7.103, 3.74, 1.555], [5.849, 2.904, 7.586], [2.008, 0.133, 8.396], [4.095, 1.439, 0.035], [5.008, 8.274, 1.47], [4.558, 2.894, 8.503], [5.607, 5.458, 7.818], [5.198, 6.127, 0.388], [6.459, 1.437, 0.902], [5.337, 7.334, 4.036], [5.254, 5.222, 5.39], [7.878, 1.348, 3.945], [5.568, 5.771, 1.776], [6.097, 7.272, 6.216], [0.657, 8.602, 8.494], [3.884, 7.599, 2.158], [5.998, 2.583, 5.925], [3.085, 2.136, 2.522], [1.716, 2.879, 6.373], [7.264, 3.306, 5.291], [6.352, 1.224, 3.934], [2.764, 5.149, 8.001], [6.391, 4.214, 7.955], [6.96, 2.326, 1.947], [8.659, 0.408, 0.878], [0.642, 1.204, 1.785], [0.005, 7.702, 7.535], [2.247, 6.506, 7.605], [2.73, 7.18, 1.241], [7.473, 7.12, 8.197], [6.568, 0.021, 6.244], [7.964, 8.531, 3.896], [4.978, 1.07, 1.184], [4.554, 2.126, 2.144], [6.412, 8.41, 3.505], [0.26, 6.106, 3.62], [6.075, 0.522, 7.541], [7.986, 1.976, 7.583], [0.217, 6.672, 4.936], [6.647, 1.752, 8.119], [2.748, 2.822, 3.629], [1.148, 3.395, 7.558], [6.534, 8.175, 8.526], [8.295, 2.177, 5.182], [0.948, 2.703, 5.166], [1.131, 5.085, 0.8], [8.353, 1.948, 2.625], [1.881, 4.169, 8.573], [2.158, 5.403, 5.44], [0.778, 5.796, 5.946], [4.647, 3.425, 1.258], [4.506, 5.769, 6.564], [6.051, 6.463, 4.965], [4.429, 0.698, 5.168], [3.59, 3.298, 4.687], [0.422, 3.249, 2.804], [7.667, 4.096, 0.094], [2.078, 1.562, 1.601], [4.544, 4.44, 4.296], [5.891, 1.119, 5.344], [8.149, 8.583, 6.319], [3.758, 5.488, 3.5], [2.581, 6.209, 4.189], [7.164, 0.149, 1.024], [6.772, 6.325, 7.196], [7.732, 5.552, 3.092], [6.451, 8.02, 2.096], [4.214, 7.916, 7.772], [8.526, 3.139, 7.985], [5.712, 4.286, 1.911], [4.635, 7.254, 6.459], [0.916, 6.576, 7.175], [4.473, 0.679, 7.535]], "H": [[7.441, 5.685, 6.652], [3.621, 5.37, 8.66], [4.071, 1.094, 4.225], [3.726, 3.982, 1.393], [3.483, 8.293, 2.876], [5.128, 2.994, 5.462], [2.227, 7.755, 5.616], [7.634, 3.961, 6.071], [3.295, 4.934, 2.689], [3.814, 3.512, 8.072], [2.682, 0.745, 6.383], [3.766, 3.439, 6.698], [8.685, 7.08, 1.238], [2.373, 8.403, 4.052], [2.066, 4.411, 5.081], [0.191, 4.886, 6.023], [8.563, 8.189, 3.056], [2.425, 3.47, 0.507], [1.972, 7.898, 1.567], [1.013, 3.417, 1.917], [5.982, 4.585, 5.839], [7.02, 6.196, 4.675]]}}, "run_times": ["melt and quenches on learned NEPs in LAMMPS, and an anneal on PET-MAD-S 1.6, 6 runs (115 to 116 atoms): 7,327 to 7,563 s each on 4 vCPUs (AMD EPYC).", "r²SCAN+rVV10 relaxation in VASP, 6 runs (115 to 116 atoms): 310 to 1,383 s each on 16 vCPUs (AMD EPYC, Intel Xeon).", "r²SCAN response to a field in VASP (116 atoms): 791 s on 16 vCPUs (AMD EPYC).", "r²SCAN+rVV10 force constants in VASP (116 atoms): 576 s on 16 vCPUs (AMD EPYC).", "r²SCAN+rVV10 elastic constants in VASP, 6 runs (115 to 116 atoms): 671 to 1,987 s each on 16 vCPUs (AMD EPYC, Intel Xeon).", "HSE06 levels in VASP, 4 runs (115 to 116 atoms): 69 to 608 s each on 16 vCPUs (AMD EPYC, Intel Xeon).", "r²SCAN optical spectrum in VASP, 4 runs (115 to 116 atoms): 248 to 1,341 s each on 16 vCPUs (AMD EPYC, Intel Xeon).", "r²SCAN response to a field in VASP, with no result, 3 runs: 50 to 363 s each on 16 vCPUs (AMD EPYC)."]}